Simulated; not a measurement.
{"formula": "Se", "space_group": "P3_221", "property": "relaxed structure and ground state", "method": {"name": "r²SCAN+D3", "program": "dft", "in_general": "The crystal is relaxed with density functional theory in a plane-wave PAW code, using r²SCAN+D3, with spin. That is r²SCAN, a meta-GGA functional, with the D3(BJ) correction for dispersion forces. DFT starts from a learned potential's guess (PET-MAD or PET-OMat) where that lies near the starting structure, and from the starting structure too where the guess goes far. A few collinear magnetic orders are tried wherever a moment survives, and the relaxation keeps the starting symmetry unless such an order lowers it. All this is at 0 K, for perfectly ordered crystals, without zero-point energy, spin–orbit coupling or a Hubbard U. D3 adds an attraction between pairs of atoms, whose strength goes by their elements and their numbers of neighbours. It is used with Becke–Johnson damping and without its three-body term. D4 has one, but its pair terms differ too, since they depend on charges and have other fitted numbers. In the binding between layers, chains or molecules, that difference outweighed the triples in about half of 38 crystals that we compared. For some elements the pairs' strength can change abruptly with the number of neighbours, which put steps of up to 75 meV per atom in the energies of their measured crystals as we scaled the cells. Such steps turned up with Cr, Mn, Fe, Co, Ni, Ge, Mo, Tc, Ru, Pd, In, Sn, W, Re, Tl and Pb, though seldom with some of them."}, "structure": {"cell": {"a": 4.325, "c": 5.021}, "sites": [["Se", "3a", 0.2264, 0, "2/3"]], "relaxed_in": "r²SCAN+D3", "starting_structure": "a measured one from the Crystallography Open Database", "before_relaxation": {"space_group": "P3_221", "cell": {"a": 4.355, "c": 4.949}, "sites": [["Se", "3a", 0.217, 0, "2/3"]]}}, "values": {"volume_Å3_per_atom": 27.11, "density_g_per_cm3": 4.84, "formation_energy_eV_per_atom": 0.0, "band_gap_eV": 1.12, "least_direct_gap_eV": 1.28, "magnetic_order": "none"}, "measured": ["Measured at an unlisted temperature: a = 4.355 Å and c = 4.949 Å (Wyckoff, Crystal Structures, volume 1, 1963; COD 9008579). The relaxed volume is 0.1% larger. In the measured cell, the relaxed fractional coordinates put every atom within 0.05 Å of its measured place."], "notes_on_the_results": {"notes": ["Relaxed Se: space group P3_221, 3 atoms in the primitive cell, 27.11 Å³ per atom, 4.84 g/cm³", "Neighbours: Se has 2 Se at 2.38 Å (104° apart).", "The strongest bonds, judged by their lengths, form chains, and the shortest contact between those is Se–Se at 3.42 Å.", "Formation energy: 0.000 eV per atom, from trigonal Se (space group P3_121).", "Magnetism: no moments survive from a start with parallel spins.", "Band gap (r²SCAN+D3): 1.12 eV, indirect, from a point near k = (0.44, 0.11, 0.5) to H. The least direct gap is 1.28 eV, at a point near k = (0.35, 0.3, 0.5). Here k is in the reciprocal axes of the conventional cell."]}, "run_times": {"this_calculation": ["r²SCAN+D3 single point (3 atoms, 5×5×5 k-mesh, spin-polarised): 11 s on 4 vCPUs (Intel Xeon).", "r²SCAN+D3 relaxation, 3 runs (3 atoms): from 11 s (135 k-points, 5 steps) to 33 s (486 k-points, 6 steps) on 4 vCPUs (Intel Xeon), summing to 69 s.", "r²SCAN+D3 single point with band energies, 6 runs (3 atoms, 135 k-points): from 3 s (bands at 10 k-points) to 9 s (bands at 106 k-points) on 4 vCPUs (Intel Xeon), summing to 30 s.", "s-dftd3, D3 dispersion energies at several volumes (3 atoms): 1 s on 4 vCPUs (AMD EPYC).", "Together these used 7.4 vCPU-minutes."]}}